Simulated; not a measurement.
{"formula": "C2S2Cl4", "space_group": "P2_1/c", "property": "effective masses", "method": {"name": "r²SCAN+rVV10 without spin–orbit coupling or phonons, as the bare bands' conductivity masses, averaged over each edge's carriers at 300 K", "program": "The DFT code and BoltzTraP2 26.3.1"}, "notes": ["A carrier's mass is the harmonic mean over directions.", "The distance to the next band is the least at one k-point, among the states within 0.1 eV of the edge.", "Coordinates of k are in the reciprocal axes of the conventional cell.", "The remaining notes are on the crystal's structure and ground state.", "In a crystal of molecules, the gap in r²SCAN+rVV10 was typically 35 to 45% narrower than by G₀W₀ in our tests."], "values": {"electron_mass_mₑ": 4.1, "electron_masses_by_direction_mₑ": {"normal to the bc plane": 3.5, "along c": 4.0, "along b": 5.2}, "electron_density_of_states_mass_mₑ": 5.5, "effective_density_of_conduction_states_at_300_K_per_cm3": 3.2e+20, "conduction_bottom_at": "near k = (0, 0.41, 0)", "distance_to_the_next_conduction_band_eV": 0.0, "hole_mass_mₑ": 21, "hole_masses_by_direction_mₑ": {"at 24° from a": 17, "at 4° from [101]": 22, "along b": 25}, "hole_density_of_states_mass_mₑ": 21, "effective_density_of_valence_states_at_300_K_per_cm3": 2.4e+21, "valence_top_at": "near k = (0.32, 0, 0.4)", "distance_to_the_next_valence_band_eV": 0.0}, "structure": {"cell": {"a": 6.296, "b": 5.929, "c": 9.292, "beta": 98.71}, "sites": [["C", "4e", 0.1713, 0.086, 0.0499], ["S", "4e", 0.0842, 0.5669, 0.3814], ["Cl", "4e", 0.2539, 0.1325, 0.5219], ["Cl", "4e", 0.3851, 0.5501, 0.6664]], "relaxed_in": "r²SCAN+rVV10", "starting_structure": "a calculated one from the Materials Project"}, "ground_state": {"method": "r²SCAN+rVV10", "program": "dft", "energy_above_hull_meV_per_atom": 214, "magnetic_order": "none"}, "notes_on_the_results": {"notes": ["The valence band comes within 0.02 eV of its top at a point near k = (0, 0.41, 0) too."], "on_the_method": {"known_error": "We have no test on crystals of molecules or on bands as narrow as its electrons' and holes', whose masses depend strongly on the functional, and whose real carriers often hop as small polarons."}}, "run_times": {"this_property": ["r²SCAN+rVV10 single point with band energies, 5 runs (16 atoms, 24 k-points): from 7 s (bands at 278 k-points) to 16 s (bands at 320 k-points) on 16 vCPUs, summing to 54 s.", "r²SCAN+rVV10 single point with band energies (16 atoms, 24 k-points, bands at 2 k-points): 10 s on 4 vCPUs (Intel Xeon).", "BoltzTraP2, band interpolation and Boltzmann transport (16 atoms, 6 bands, 375 irreducible k-points): 5 s on 4 vCPUs (AMD EPYC).", "Together these used 15 vCPU-minutes."]}}